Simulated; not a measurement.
{"formula": "BaIn2(P2O7)2", "space_group": "C2/c", "property": "vacancy", "of": {"defect": "O vacancy", "site": ["O", "8f", 0.0683, 0.3198, 0.4129], "charge": 0}, "method": {"name": "r²SCAN supercell, relaxed in a fixed cell", "program": "dft", "known_error": "In 25 pure metals the vacancy's energy was 0.3 eV from the measured one on average and up to 1.1 eV off, and O's in twelve oxides 0.8 eV and up to 1.9; no alloy or metallic compound was checked, and of magnetic compounds only two oxides, whose O vacancies were 0.3 and 0.9 eV too high."}, "notes": ["It is in a supercell of 84 atoms that repeats every 10.7 Å.", "In the compound the chemical potential of O is at most its element's, and wherever it is lower, the vacancy costs less by as much.", "Only the neutral defect was calculated, though in a crystal with a gap a charged one may cost less.", "An element's sites are numbered in the order in which the structure lists them.", "The remaining notes are on the crystal's structure and ground state.", "The gap in r²SCAN is typically 20 to 30% too narrow, by our tests."], "structure": {"cell": {"a": 10.946, "b": 10.685, "c": 9.914, "beta": 103.54}, "sites": [["Ba", "4c", 0.25, 0.25, 0], ["In", "4a", 0, 0, 0], ["In", "4e", 0, 0.4462, 0.25], ["P", "8f", 0.0559, 0.309, 0.5605], ["P", "8f", 0.2245, 0.0449, 0.3002], ["O", "8f", 0.0158, 0.1785, 0.5941], ["O", "8f", 0.0373, 0.402, 0.9017], ["O", "8f", 0.0683, 0.3198, 0.4129], ["O", "8f", 0.1347, 0.0863, 0.1666], ["O", "8f", 0.1637, 0.0143, 0.418], ["O", "8f", 0.187, 0.4386, 0.2143], ["O", "8f", 0.1905, 0.3301, 0.6639]], "relaxed_in": "r²SCAN", "starting_structure": "a calculated one from the Materials Project"}, "values": {"formation_energy_with_its_atom_put_in_its_element_eV": 4.27, "the_same_with_no_atom_moved_eV": 4.89, "element_as": "O₂ molecules", "change_of_net_moment_muB": 0.0}, "ground_state": {"method": "r²SCAN", "program": "dft", "energy_above_hull_meV_per_atom": 0, "magnetic_order": "none"}, "notes_on_the_results": {"notes": ["Of the sites that DFT relaxed, the cheapest is O3.", "Relaxing moves the nearest atom, P, by 0.31 Å inwards. The only distance that shortens by 0.4 Å or more, to under 3.6 Å, is In–P, from 3.33 to 2.73 Å.", "The crystal's gap in r²SCAN is 5.02 eV, and the vacancy leaves 2.0 electrons in it, about 0.6 eV above the valence band.", "A learned potential (PET-OMat) gave DFT its first guesses, and found no other low minimum by pushing the atoms around this vacancy. From the undistorted crystal, DFT reached the same energy. Also relaxed: O5, 0.19 eV higher (its largest move is O's 0.38 Å, its shortest new contact is In–P at 2.89 Å and its highest filled level lies about 0.6 eV above the valence band); O6, 0.20 eV higher (its largest move is O's 0.44 Å, its shortest new contact is In–P at 2.85 Å and its highest filled level lies about 0.8 eV above the valence band); O7, 0.22 eV higher (its largest move is O's 0.64 Å and its shortest new contact is P–P at 2.34 Å); O1, 0.22 eV higher; O2, 0.40 eV higher; O4, 0.42 eV higher."]}, "run_times": {"this_property": ["The learned potential PET-OMat, relaxations of a supercell with a vacancy (83 atoms, 7 defect positions): 4.5 min on 16 vCPUs (AMD EPYC).", "r²SCAN relaxation in a fixed cell, 13 runs (6 k-points): from 19 s (83 atoms, 8 steps) to 66 s (83 atoms, 10 steps) on 16 vCPUs, summing to 8.5 min.", "r²SCAN single point, 33 runs: from 10 s (83 atoms, 6 k-points) to 78 s (83 atoms, 6 k-points, spin-polarised) on 16 vCPUs, summing to 22 min.", "r²SCAN single point (42 atoms, 12 k-points): 22 s on 4 vCPUs (Intel Xeon).", "Together these used 9.3 vCPU-hours.", "Its runs, timed or not, include those on the perfect crystal, but not any shared ones behind its element's energy."]}}